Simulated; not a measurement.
{"formula": "Rb2SbB3O8", "space_group": "P2_1/c", "property": "point defect", "of": {"defect": "W on Sb's site"}, "method": {"name": "r²SCAN supercell at one k-point, searched from several starting structures in PBEsol, corrected for its size, and set against HSE06's band edges", "program": "VASP 6.6.1, with our DFT code for the band edges and the permittivity, and pydefect 0.10.1 for the correction"}, "notes": ["Charges from +1 to −3 were calculated, in a supercell of 112 atoms whose images lie 11.5 Å apart. There, at one mean-value k-point, away from Γ, VASP relaxed 19 defect structures with PBEsol, and then, with r²SCAN, the best at each charge that the defect held. A relaxation stops, often at its first step in the second functional, once it is predicted to gain under 4 meV more in the first or 8 meV in the second, and that gain is counted. One that runs out of steps may have up to 50 meV left. The size correction (after Kumagai and Oba) uses a static permittivity of 6.2 to 7.1 by axis.", "Each charge's spin was chosen at a k-point that splits degenerate levels, and in PBEsol unless another came close there, so a higher one may be the true one. Only the nearest neighbours are listed, so longer bonds may be left out.", "Spin–orbit coupling is left out, though it is strong in the 5d shell of W, so any level or spin that involves that shell is less sure.", "The remaining notes are on the crystal's structure and ground state.", "The gap in r²SCAN is typically 20 to 30% too narrow, by our tests."], "caution": "Some of these results are doubtful; see the notes after them.", "values": {"stable_charges": null, "transition_levels": null}, "structure": {"cell": {"a": 5.97, "b": 11.368, "c": 11.376, "beta": 103.67}, "sites": [["Rb", "4e", 0.2103, 0.0995, 0.416], ["Rb", "4e", 0.2504, 0.0977, 0.0175], ["Sb", "4e", 0.3695, 0.6902, 0.7193], ["B", "4e", 0.0989, 0.1666, 0.7073], ["B", "4e", 0.2423, 0.7405, 0.4468], ["B", "4e", 0.3332, 0.5237, 0.2046], ["O", "4e", 0.0155, 0.736, 0.9015], ["O", "4e", 0.0479, 0.6526, 0.7068], ["O", "4e", 0.1507, 0.0499, 0.6631], ["O", "4e", 0.2907, 0.641, 0.1806], ["O", "4e", 0.3094, 0.2276, 0.7701], ["O", "4e", 0.3078, 0.6614, 0.5416], ["O", "4e", 0.4159, 0.7153, 0.8979], ["O", "4e", 0.4506, 0.5175, 0.7403]], "relaxed_in": "r²SCAN", "starting_structure": "a measured one from the Crystallography Open Database"}, "ground_state": {"method": "r²SCAN", "program": "our DFT code", "energy_above_hull_meV_per_atom": 0, "magnetic_order": "none"}, "notes_on_the_results": {"notes": ["The band edges are HSE06's, by our DFT code, 5.7 eV apart. Aligned by the mean electrostatic potential, HSE06's valence-band top lies 0.85 eV below r²SCAN's, and its conduction-band bottom 0.36 eV above r²SCAN's, whose gap is 4.46 eV with the supercell's settings. These values leave out spin–orbit coupling, which hardly changes the ground state's gap. Unless it is said below, a deep level stays put while those edges move, so its depth changes by that edge's shift.", "The defect's levels aren't settled, since at a charge of −3 the whole cell rearranged. Started from the same rearrangement, the perfect supercell gains nothing that matters in PBEsol, so the rearrangement is the defect's own, and reaches too far for this cell.", "The study goes on without counting those runs of the defect, so none of the numbers below is settled. That leaves no calculated state at a charge of −3, though one there may be stable. It may lie far lower, so any formation energy below may be far too high, and any charge beyond those that were calculated is a guess. As the Fermi level rises through the gap, the defect's charge goes from +1 to 0, then −2. (+1/0) lies 3.31 eV above the valence-band top and 2.36 eV below the conduction-band bottom. (0/−2) lies 4.69 eV above the valence-band top and 0.98 eV below the conduction-band bottom. It takes more than one electron at once (negative U), and there the charge −1 lies 0.50 eV higher. A missing state could only deepen the donor level.", "At a charge of +1, it has 6 O at 1.87 to 1.95 Å, where Sb had 6 O at 1.94 to 2.02 Å. At a charge of 0, with one unpaired electron and 84% of the atoms' spin on one W, it has 6 O at 1.88 to 2.03 Å, where Sb had 6 O at 1.94 to 2.02 Å. At a charge of −2, with one unpaired electron and 83% of the atoms' spin on one W, it has 6 O at 1.88 to 2.05 Å, where Sb had 6 O at 1.94 to 2.02 Å, and one O atom has moved 1.2 Å towards the defect's site.", "Formation energy, not settled: 0.92 eV with the Fermi level in mid-gap (−1.91 eV at the valence-band top and −0.56 eV at the conduction-band bottom), under the conditions of growth that favour the defect most, with chemical potentials, counted from the elements at 0 K, of −3.54 eV for W and −0.39 eV for Sb, in equilibrium with solid Rb₂B₄O₇ from the Materials Project, solid Sb₂O₃ from the Materials Project, solid Rb₂WO₄ from the Materials Project and solid RbWSbO₆ from the Materials Project. Where the energy is below zero, the defect would form until it had moved the Fermi level.", "At a charge of 0 the defect can capture a hole from the valence-band top, which frees 3.31 eV. Its luminescence isn't settled, since its levels aren't, so these numbers are only for information. The atoms then move, by 2.4 amu^½ Å in mass-weighted distance, and give 0.97 eV to phonons, so the emission peaks at 2.35 eV. Of that relaxation, 0.36 eV is the correction for the cell's size, mostly for the ions' polarisation beyond it. The motion and its forces are only those within the cell. By the forces that set off that motion, the phonons' mean energy is 117 meV, and so the Huang–Rhys factor is 8.3. That makes the band 0.79 eV wide at half its height in the cold, and 0.80 eV at 300 K. The two states' parabolas cross 1.4 eV up, which is the classical barrier to capture without light. Any error in HSE06's gap passes into these energies.", "At a charge of −3 at least one starting structure didn't settle, or rearranged the whole cell, and is left out. Where W has a partly filled d or f shell, its levels are less sure, since r²SCAN misplaces such a shell.", "These further numbers aren't settled. A state at a charge of −3 isn't counted, since the whole cell rearranged. If it is counted, then by r²SCAN's own states, at +1, 0, −1, −2 and −3, (−2/−3) lies 0.66 eV below the conduction-band bottom."], "on_the_method": {"known_error": "Twenty donors' levels were 0.15 eV from measured ones on average, but the seven deeper than 0.1 eV were 0.4 off and the worst 1.4; formation energies were 0.5 eV off for Schottky and Frenkel pairs, nearly all in halides, and a like calculation of neutral oxygen vacancies was 0.8 eV off."}}, "run_times": {"this_property": ["Our DFT code, r²SCAN single point (56 atoms, 16 k-points): 12 s on 16 vCPUs (Intel Xeon).", "Our DFT code, HSE06 single point with band energies (56 atoms, 8 k-points, bands at 1 k-point): 4.4 min on 32 vCPUs (Intel Xeon).", "Our DFT code, r²SCAN single point with band energies (56 atoms, 36 k-points, bands at 4 k-points): 16 s on 16 vCPUs (Intel Xeon).", "Our DFT code, r²SCAN DFPT Γ-point phonons, permittivity and Born charges with their ground state (56 atoms, 16 k-points, further k-points of its own for the field's response): 2.1 min on 16 vCPUs (AMD EPYC).", "pydefect, finite-size charge corrections, 20 runs: 2 to 5 s each on 4 vCPUs, summing to 53 s.", "Its runs, timed or not, include those on the perfect crystal, and any on an element, but not those behind its hull of competing phases."]}}